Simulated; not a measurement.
{"formula": "BiSe2", "space_group": "C2/m", "property": "orbital make-up of the electronic states", "method": {"name": "r²SCAN+rVV10, with Löwdin's projections of the states", "program": "our DFT code", "known_error": "In our tests on 61 crystals, our DFT code and VASP agreed within 0.05 eV on a centre and 1 point on a share nine times in ten, but another choice of orbitals often changes a share by 10 to 60% of itself, and typically moves a centre by 0.1 eV, or by 0.3 for an early metal's d and 0.7 for a metal's p."}, "notes": ["Our DFT code projects the states on free atoms' orbitals, made orthogonal by Löwdin's method, and our own script averages over energy, so counts and shares are approximate.", "A shell's centre is the mean energy of the middle 80% of its filled states, over all its element's atoms, and its marks are the means around their 10% and 90% points. Its count includes its share of the bonds, so a formally empty shell has one too.", "Energies are from the valence-band top, and states are counted down to −17 eV. A shell may have gaps between its marks, so its centre is a mean and needn't be a level. Weight in a distant band can pull a mark far out, and the centre too.", "The shares of the highest filled and the lowest empty state are means over any states that are degenerate with them. Those within 0.3 eV can differ, since a flatter band nearby can outweigh that state.", "The rest of the states lies in shells that aren't named, such as most elements' outer s, or in no orbital, as between the atoms.", "These states are calculated without spin–orbit coupling, which would split Bi 6p and Se 4p.", "The remaining notes are on the crystal's structure and ground state.", "Without spin–orbit coupling, the gap in r²SCAN+rVV10 of a compound of Pb, Bi or Po can be far wider than the real one, as it is in PbTe and Bi₂Te₃.", "With spin–orbit coupling a gap in r²SCAN+rVV10 is usually too narrow, so it needn't be nearer the real one than the gap without."], "caution": "The crystal's structure or ground state is in some doubt; see the notes after the results.", "structure": {"cell": {"a": 15.472, "b": 4.196, "c": 5.863, "beta": 107.83}, "sites": [["Bi", "4i", 0.1324, 0, 0.4329], ["Se", "4i", 0.292, 0, 0.7922], ["Se", "4i", 0.4396, 0, 0.3109]], "relaxed_in": "r²SCAN+rVV10", "starting_structure": "a calculated one from the Alexandria database"}, "values": {"filled_shells": {"Bi 6s": {"electrons_per_atom": 1.9, "centre_eV": -10.23, "lower_mark_eV": -13.5, "upper_mark_eV": -4.3}, "Bi 6p": {"electrons_per_atom": 2.3, "centre_eV": null, "lower_mark_eV": null, "upper_mark_eV": -1.4}, "Se 4p": {"electrons_per_atom": 4.4, "centre_eV": -2.27, "lower_mark_eV": -5.3, "upper_mark_eV": -0.5}}, "shares_within_0.3_eV_of_the_valence_band_top_percent": {"Se 4p": 92, "Bi 6s": 3, "Bi 6p": 3, "the rest": 2}, "shares_within_0.3_eV_of_the_conduction_band_bottom_percent": {"Bi 6p": 62, "Se 4p": 23, "Bi 6s": 2, "the rest": 13}, "shares_of_the_highest_filled_state_percent": {"Se 4p": 98, "the rest": 1}, "shares_of_the_lowest_empty_state_percent": {"Bi 6p": 66, "Se 4p": 14, "Bi 6s": 2, "the rest": 18}}, "ground_state": {"method": "r²SCAN+rVV10", "program": "our DFT code", "energy_above_hull_meV_per_atom": 62, "magnetic_order": "none"}, "notes_on_the_results": {"notes": ["Part of Bi 6p lies far down, among the s bands, which pull its lower mark down to −10.5 eV, and can pull its centre too, which comes out at −3.57 eV, so neither is given as a value.", "The remaining notes are on the crystal's structure and ground state.", "The crystal's relaxation began in space group P-1 with 6 atoms in the primitive cell, and ended within 0.03 Å of the higher symmetry of space group C2/m.", "Another structure of this formula, one from the Materials Project in space group C2/m too but with its atoms arranged differently, lies 47 meV per atom below the crystal."]}, "run_times": {"this_property": ["Our DFT code, r²SCAN+rVV10 single point with density of states (6 atoms, 120 k-points, 1,120-point k-mesh for the density of states): 28 s on 16 vCPUs (AMD EPYC)."]}}